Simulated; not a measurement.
{"material": "amorphous Nb₀.₈Hf₀.₂O₂.₄ on GaN", "family": "amorphous insulators on GaN and silicon carbide", "design": {"channel": "GaN", "host": "Nb", "guest": "Hf", "share": 0.2, "nitrogen": 0}, "what": "one periodic stack of amorphous Nb₀.₈Hf₀.₂O₂.₄ and GaN(0001), with two interfaces", "formula": "Ga120Hf6Nb24H18N120O81", "method": "Quenched from the melt with the learned potential PET-MAD, and partly relaxed in r²SCAN with the channel's inner planes held. The barriers use this stack's line-up, HSE06 edges for the channel, and dielectric-dependent PBE0 edges for the vibrating glass. The channel is two mirrored halves, whose backs are capped with hydrogen and face each other across a gap.", "check_against_measurements": {"summary": "Barriers for holes were compared with 18 photoemission values from three groups, mostly of simple oxides on GaN. A change of insulator within one group's values was 0.63 eV off, against 1.03 eV for predicting no change, but among the metal oxides alone it was hardly better than predicting no change. Barriers for electrons failed the same check (1.6 eV off, no better than no change), and oxynitrides, the interface's own dipole and the other properties are unchecked.", "properties": {"barrier for holes": {"bar": "missed, with an error in a change of 0.63 eV, where 0.5 was allowed and predicting no change gives 1.03", "least_change_taken_as_resolved": "0.65 eV"}}, "failed": {"barrier for electrons": "an error in a change of 1.63 eV, against a bar of 0.50 and 1.60 for predicting no change"}}, "known_limit": "Against 12 measured cases on GaN and SiC, ten of this method's conduction edges were within about 0.8 eV, as often high as low. MgO's was about 3 eV too low, and that of an oxide of Al and Ti 1.5 eV too high. So a change in the barrier for electrons between insulators was no better than predicting none.", "caveats": ["By our own rule, a cell is partly crystallised if its cations' strongest Bragg peak is over half a perfect crystal's. Glassy ones have 0.15 to 0.4 of it, and some lie between.", "The hybrid's gaps of these glasses can miss those of real films by about 2 eV either way. Silica's is 9.9 eV against a measured 8.9 (Afanas'ev and Stesmans, 2000), and MgO's barriers on GaN are 2.3 eV for holes and 0.1 for electrons, against a measured 1.2 and 2.8 (Supardan and colleagues, 2019)."], "quench_ps": 13.8, "partly_crystallised": false, "strongest_bragg_peak_of_the_cations": 0.334, "barriers_ev": {"electrons": 0.796, "holes": 1.189}, "r2scan_gap_at_one_k_point_ev": 2.199, "largest_force_left_ev_angstrom": 0.097, "structure_from_learned_potential": {"lattice_angstrom": [[9.567, 5.524, 0.0], [-9.567, 5.524, 0.0], [0.0, 0.0, 47.732]], "sites_fractional": [["Ga", 0.0017, 0.5028, 0.5893], ["Ga", 0.165, 0.8333, 0.5887], ["Ga", 0.998, 0.0009, 0.584], ["Ga", 0.1617, 0.3308, 0.5892], ["Ga", 0.3295, 0.6674, 0.5887], ["Ga", 0.327, 0.1666, 0.5882], ["Ga", 0.4965, 0.5016, 0.5891], ["Ga", 0.6667, 0.8358, 0.5869], ["Ga", 0.5022, 0.0009, 0.5874], ["Ga", 0.6633, 0.3345, 0.5858], ["Ga", 0.834, 0.6672, 0.5858], ["Ga", 0.8326, 0.1712, 0.5868], ["N", 0.165, 0.6679, 0.5742], ["N", 0.3333, 0.0015, 0.5758], ["N", 0.1646, 0.1695, 0.5733], ["N", 0.3287, 0.4992, 0.576], ["N", 0.4977, 0.8312, 0.5749], ["N", 0.4947, 0.3345, 0.5752], ["N", 0.6641, 0.6656, 0.5745], ["N", 0.8305, 0.0036, 0.5735], ["N", 0.6653, 0.1688, 0.573], ["N", 0.834, 0.5, 0.5748], ["N", 0.001, 0.8338, 0.5734], ["N", 0.0011, 0.3372, 0.5746], ["Ga", 0.1663, 0.6666, 0.5337], ["Ga", 0.3332, 0.0001, 0.5341], ["Ga", 0.167, 0.1681, 0.5329], ["Ga", 0.3323, 0.4997, 0.5343], ["Ga", 0.4993, 0.8327, 0.5336], ["Ga", 0.4988, 0.3335, 0.5337], ["Ga", 0.6658, 0.6661, 0.5334], ["Ga", 0.8326, 0.0007, 0.5328], ["Ga", 0.6666, 0.1667, 0.5328], ["Ga", 0.8344, 0.4998, 0.5334], ["Ga", 0.0009, 0.8331, 0.5328], ["Ga", 0.0008, 0.3343, 0.5337], ["N", 0.0, 0.5, 0.52], ["N", 0.1667, 0.8333, 0.52], ["N", 0.0, 0.0, 0.52], ["N", 0.1667, 0.3333, 0.52], ["N", 0.3333, 0.6667, 0.52], ["N", 0.3333, 0.1667, 0.52], ["N", 0.5, 0.5, 0.52], ["N", 0.6667, 0.8333, 0.52], ["N", 0.5, 0.0, 0.52], ["N", 0.6667, 0.3333, 0.52], ["N", 0.8333, 0.6667, 0.52], ["N", 0.8333, 0.1667, 0.52], ["Ga", 0.0, 0.5, 0.479], ["Ga", 0.1667, 0.8333, 0.479], ["Ga", 0.0, 0.0, 0.479], ["Ga", 0.1667, 0.3333, 0.479], ["Ga", 0.3333, 0.6667, 0.479], ["Ga", 0.3333, 0.1667, 0.479], ["Ga", 0.5, 0.5, 0.479], ["Ga", 0.6667, 0.8333, 0.479], ["Ga", 0.5, 0.0, 0.479], ["Ga", 0.6667, 0.3333, 0.479], ["Ga", 0.8333, 0.6667, 0.479], ["Ga", 0.8333, 0.1667, 0.479], ["N", 0.1667, 0.6667, 0.4656], ["N", 0.3333, 1.0, 0.4656], ["N", 0.1667, 0.1667, 0.4656], ["N", 0.3333, 0.5, 0.4656], ["N", 0.5, 0.8333, 0.4656], ["N", 0.5, 0.3333, 0.4656], ["N", 0.6667, 0.6667, 0.4656], ["N", 0.8333, 1.0, 0.4656], ["N", 0.6667, 0.1667, 0.4656], ["N", 0.8333, 0.5, 0.4656], ["N", 0.0, 0.8333, 0.4656], ["N", 1.0, 0.3333, 0.4656], ["Ga", 0.1667, 0.6667, 0.4246], ["Ga", 0.3333, 1.0, 0.4246], ["Ga", 0.1667, 0.1667, 0.4246], ["Ga", 0.3333, 0.5, 0.4246], ["Ga", 0.5, 0.8333, 0.4246], ["Ga", 0.5, 0.3333, 0.4246], ["Ga", 0.6667, 0.6667, 0.4246], ["Ga", 0.8333, 1.0, 0.4246], ["Ga", 0.6667, 0.1667, 0.4246], ["Ga", 0.8333, 0.5, 0.4246], ["Ga", 0.0, 0.8333, 0.4246], ["Ga", 1.0, 0.3333, 0.4246], ["N", 0.0, 0.5, 0.4112], ["N", 0.1667, 0.8333, 0.4112], ["N", 0.0, 0.0, 0.4112], ["N", 0.1667, 0.3333, 0.4112], ["N", 0.3333, 0.6667, 0.4112], ["N", 0.3333, 0.1667, 0.4112], ["N", 0.5, 0.5, 0.4112], ["N", 0.6667, 0.8333, 0.4112], ["N", 0.5, 0.0, 0.4112], ["N", 0.6667, 0.3333, 0.4112], ["N", 0.8333, 0.6667, 0.4112], ["N", 0.8333, 0.1667, 0.4112], ["Ga", 0.0, 0.5, 0.3702], ["Ga", 0.1667, 0.8333, 0.3702], ["Ga", 0.0, 0.0, 0.3702], ["Ga", 0.1667, 0.3333, 0.3702], ["Ga", 0.3333, 0.6667, 0.3702], ["Ga", 0.3333, 0.1667, 0.3702], ["Ga", 0.5, 0.5, 0.3702], ["Ga", 0.6667, 0.8333, 0.3702], ["Ga", 0.5, 0.0, 0.3702], ["Ga", 0.6667, 0.3333, 0.3702], ["Ga", 0.8333, 0.6667, 0.3702], ["Ga", 0.8333, 0.1667, 0.3702], ["N", 0.1667, 0.6667, 0.3568], ["N", 0.3333, 1.0, 0.3568], ["N", 0.1667, 0.1667, 0.3568], ["N", 0.3333, 0.5, 0.3568], ["N", 0.5, 0.8333, 0.3568], ["N", 0.5, 0.3333, 0.3568], ["N", 0.6667, 0.6667, 0.3568], ["N", 0.8333, 1.0, 0.3568], ["N", 0.6667, 0.1667, 0.3568], ["N", 0.8333, 0.5, 0.3568], ["N", 0.0, 0.8333, 0.3568], ["N", 1.0, 0.3333, 0.3568], ["H", 0.3333, 1.0, 0.3354], ["H", 0.1667, 0.1667, 0.3354], ["H", 0.3333, 0.5, 0.3354], ["H", 0.5, 0.8333, 0.3354], ["H", 0.6667, 0.6667, 0.3354], ["H", 0.6667, 0.1667, 0.3354], ["H", 0.8333, 0.5, 0.3354], ["H", 0.0, 0.8333, 0.3354], ["H", 1.0, 0.3333, 0.3354], ["Ga", 1.0, 0.5045, 0.0031], ["Ga", 0.1681, 0.8388, 0.0014], ["Ga", 0.9979, 0.0056, 0.999], ["Ga", 0.1661, 0.3374, 0.0012], ["Ga", 0.3353, 0.6779, 0.9967], ["Ga", 0.3314, 0.1701, 1.0], ["Ga", 0.4975, 0.5027, 0.0017], ["Ga", 0.6674, 0.8365, 0.9989], ["Ga", 0.499, 0.0039, 0.9982], ["Ga", 0.6671, 0.337, 0.9952], ["Ga", 0.8342, 0.6719, 0.0017], ["Ga", 0.8326, 0.1715, 0.0025], ["N", 0.1704, 0.6719, 0.0141], ["N", 0.3357, 0.0056, 0.0132], ["N", 0.1639, 0.1687, 0.0139], ["N", 0.3312, 0.5088, 0.0129], ["N", 0.5026, 0.8392, 0.0122], ["N", 0.5025, 0.3359, 0.0126], ["N", 0.6655, 0.6697, 0.0134], ["N", 0.8312, 0.0024, 0.0136], ["N", 0.6639, 0.1714, 0.0125], ["N", 0.8277, 0.5006, 0.0134], ["N", 0.001, 0.8416, 0.0139], ["N", 0.0001, 0.3375, 0.0146], ["Ga", 0.1686, 0.6677, 0.0545], ["Ga", 0.3344, 0.0011, 0.0541], ["Ga", 0.1661, 0.1662, 0.0544], ["Ga", 0.3328, 0.5021, 0.054], ["Ga", 0.5002, 0.834, 0.0534], ["Ga", 0.5014, 0.3333, 0.0536], ["Ga", 0.6665, 0.6674, 0.0544], ["Ga", 0.8331, 0.9996, 0.0543], ["Ga", 0.6653, 0.1676, 0.0536], ["Ga", 0.831, 0.4988, 0.0542], ["Ga", 0.0006, 0.8351, 0.0545], ["Ga", 0.0004, 0.3338, 0.0551], ["N", 0.0, 0.5, 0.0678], ["N", 0.1667, 0.8333, 0.0678], ["N", 0.0, 0.0, 0.0678], ["N", 0.1667, 0.3333, 0.0678], ["N", 0.3333, 0.6667, 0.0678], ["N", 0.3333, 0.1667, 0.0678], ["N", 0.5, 0.5, 0.0678], ["N", 0.6667, 0.8333, 0.0678], ["N", 0.5, 0.0, 0.0678], ["N", 0.6667, 0.3333, 0.0678], ["N", 0.8333, 0.6667, 0.0678], ["N", 0.8333, 0.1667, 0.0678], ["Ga", 0.0, 0.5, 0.1088], ["Ga", 0.1667, 0.8333, 0.1088], ["Ga", 0.0, 0.0, 0.1088], ["Ga", 0.1667, 0.3333, 0.1088], ["Ga", 0.3333, 0.6667, 0.1088], ["Ga", 0.3333, 0.1667, 0.1088], ["Ga", 0.5, 0.5, 0.1088], ["Ga", 0.6667, 0.8333, 0.1088], ["Ga", 0.5, 0.0, 0.1088], ["Ga", 0.6667, 0.3333, 0.1088], ["Ga", 0.8333, 0.6667, 0.1088], ["Ga", 0.8333, 0.1667, 0.1088], ["N", 0.1667, 0.6667, 0.1222], ["N", 0.3333, 1.0, 0.1222], ["N", 0.1667, 0.1667, 0.1222], ["N", 0.3333, 0.5, 0.1222], ["N", 0.5, 0.8333, 0.1222], ["N", 0.5, 0.3333, 0.1222], ["N", 0.6667, 0.6667, 0.1222], ["N", 0.8333, 1.0, 0.1222], ["N", 0.6667, 0.1667, 0.1222], ["N", 0.8333, 0.5, 0.1222], ["N", 0.0, 0.8333, 0.1222], ["N", 1.0, 0.3333, 0.1222], ["Ga", 0.1667, 0.6667, 0.1632], ["Ga", 0.3333, 1.0, 0.1632], ["Ga", 0.1667, 0.1667, 0.1632], ["Ga", 0.3333, 0.5, 0.1632], ["Ga", 0.5, 0.8333, 0.1632], ["Ga", 0.5, 0.3333, 0.1632], ["Ga", 0.6667, 0.6667, 0.1632], ["Ga", 0.8333, 1.0, 0.1632], ["Ga", 0.6667, 0.1667, 0.1632], ["Ga", 0.8333, 0.5, 0.1632], ["Ga", 0.0, 0.8333, 0.1632], ["Ga", 1.0, 0.3333, 0.1632], ["N", 0.0, 0.5, 0.1766], ["N", 0.1667, 0.8333, 0.1766], ["N", 0.0, 0.0, 0.1766], ["N", 0.1667, 0.3333, 0.1766], ["N", 0.3333, 0.6667, 0.1766], ["N", 0.3333, 0.1667, 0.1766], ["N", 0.5, 0.5, 0.1766], ["N", 0.6667, 0.8333, 0.1766], ["N", 0.5, 0.0, 0.1766], ["N", 0.6667, 0.3333, 0.1766], ["N", 0.8333, 0.6667, 0.1766], ["N", 0.8333, 0.1667, 0.1766], ["Ga", 0.0, 0.5, 0.2176], ["Ga", 0.1667, 0.8333, 0.2176], ["Ga", 0.0, 0.0, 0.2176], ["Ga", 0.1667, 0.3333, 0.2176], ["Ga", 0.3333, 0.6667, 0.2176], ["Ga", 0.3333, 0.1667, 0.2176], ["Ga", 0.5, 0.5, 0.2176], ["Ga", 0.6667, 0.8333, 0.2176], ["Ga", 0.5, 0.0, 0.2176], ["Ga", 0.6667, 0.3333, 0.2176], ["Ga", 0.8333, 0.6667, 0.2176], ["Ga", 0.8333, 0.1667, 0.2176], ["N", 0.1667, 0.6667, 0.2311], ["N", 0.3333, 1.0, 0.2311], ["N", 0.1667, 0.1667, 0.2311], ["N", 0.3333, 0.5, 0.2311], ["N", 0.5, 0.8333, 0.2311], ["N", 0.5, 0.3333, 0.2311], ["N", 0.6667, 0.6667, 0.2311], ["N", 0.8333, 1.0, 0.2311], ["N", 0.6667, 0.1667, 0.2311], ["N", 0.8333, 0.5, 0.2311], ["N", 0.0, 0.8333, 0.2311], ["N", 1.0, 0.3333, 0.2311], ["H", 0.3333, 1.0, 0.2524], ["H", 0.1667, 0.1667, 0.2524], ["H", 0.3333, 0.5, 0.2524], ["H", 0.5, 0.8333, 0.2524], ["H", 0.6667, 0.6667, 0.2524], ["H", 0.6667, 0.1667, 0.2524], ["H", 0.8333, 0.5, 0.2524], ["H", 0.0, 0.8333, 0.2524], ["H", 1.0, 0.3333, 0.2524], ["O", 0.026, 0.5105, 0.6284], ["Nb", 0.0138, 0.6794, 0.9444], ["O", 0.0607, 0.005, 0.8686], ["O", 0.1265, 0.2949, 0.6289], ["O", 0.0418, 0.4067, 0.7903], ["Nb", 0.6763, 0.2277, 0.7491], ["O", 0.7307, 0.9541, 0.7138], ["O", 0.314, 0.1881, 0.9624], ["Nb", 0.9887, 0.1834, 0.9395], ["O", 0.4133, 0.5923, 0.8502], ["O", 0.5543, 0.2604, 0.7248], ["O", 0.2201, 0.6324, 0.8226], ["Nb", 0.1839, 0.6877, 0.6507], ["O", 0.8293, 0.9862, 0.8409], ["Hf", 0.0494, 0.0989, 0.8314], ["O", 0.9618, 0.9274, 0.8046], ["O", 0.1758, 0.4479, 0.7353], ["Hf", 0.7087, 0.981, 0.8775], ["Nb", 0.3474, 0.3433, 0.9405], ["O", 0.0114, 0.1929, 0.6756], ["O", 0.2416, 0.1646, 0.6808], ["O", 0.9674, 0.9468, 0.6704], ["O", 0.8932, 0.4333, 0.8394], ["Nb", 0.2713, 0.6298, 0.7112], ["O", 0.6722, 0.6118, 0.9238], ["O", 0.5534, 0.0189, 0.6246], ["Nb", 0.0132, 0.9913, 0.7661], ["O", 0.8323, 0.1108, 0.915], ["O", 0.3692, 0.7348, 0.8964], ["O", 0.0639, 0.1751, 0.7863], ["O", 0.6765, 0.298, 0.7808], ["Nb", 0.8268, 0.8124, 0.6449], ["O", 0.109, 0.5177, 0.6786], ["Nb", 0.7256, 0.3108, 0.8595], ["O", 0.9978, 0.8528, 0.9199], ["O", 0.1624, 0.6772, 0.9222], ["Nb", 0.5082, 0.5374, 0.6663], ["O", 0.6906, 0.6933, 0.6727], ["O", 0.6964, 0.6837, 0.8184], ["O", 0.5618, 0.9781, 0.91], ["Nb", 0.3734, 0.8534, 0.9286], ["O", 0.9899, 0.9899, 0.6225], ["Hf", 0.9865, 0.3422, 0.6556], ["O", 0.1501, 0.5316, 0.8697], ["Nb", 0.3617, 0.0851, 0.8441], ["O", 0.4851, 0.5131, 0.6279], ["O", 0.6878, 0.4578, 0.8745], ["O", 0.1428, 0.9403, 0.7618], ["Nb", 0.1273, 0.8474, 0.7182], ["O", 0.763, 0.8605, 0.9], ["O", 0.6719, 0.3228, 0.9556], ["O", 0.1506, 0.3191, 0.9625], ["O", 0.3162, 0.7622, 0.6815], ["O", 0.0842, 0.295, 0.8387], ["O", 0.8657, 0.7057, 0.9635], ["Hf", 0.6124, 0.8735, 0.7493], ["O", 0.8491, 0.6854, 0.6247], ["O", 0.2385, 0.1173, 0.8229], ["Nb", 0.0722, 0.4544, 0.8301], ["O", 0.3167, 0.9065, 0.8453], ["O", 0.4978, 0.1236, 0.6704], ["O", 0.0295, 0.3669, 0.9197], ["O", 0.4633, 0.4838, 0.964], ["O", 0.7041, 0.845, 0.6251], ["Nb", 0.1847, 0.5252, 0.9074], ["Nb", 0.6819, 0.4462, 0.9131], ["O", 0.7726, 0.1741, 0.8629], ["O", 0.4772, 0.3384, 0.9169], ["O", 0.584, 0.8369, 0.7905], ["O", 0.3607, 0.731, 0.9588], ["O", 0.1657, 0.7039, 0.7303], ["O", 0.506, 0.0146, 0.9588], ["O", 0.8416, 0.1903, 0.9638], ["Nb", 0.4193, 0.1855, 0.6952], ["O", 0.3271, 0.129, 0.879], ["Hf", 0.9228, 0.029, 0.7044], ["O", 0.3102, 0.6734, 0.6274], ["Hf", 0.6797, 0.1532, 0.9361], ["O", 0.8783, 0.5561, 0.917], ["O", 0.5843, 0.0353, 0.753], ["Nb", 0.0441, 0.3105, 0.7581], ["O", 0.1681, 0.8331, 0.9633], ["O", 0.0835, 0.7768, 0.6834], ["O", 0.9923, 0.5331, 0.9657], ["O", 0.2749, 0.1583, 0.6256], ["Nb", 0.3654, 0.716, 0.8541], ["Nb", 0.7428, 0.8493, 0.809], ["O", 0.8344, 0.2086, 0.6248], ["O", 0.1619, 0.8116, 0.6272], ["Nb", 0.6596, 0.1861, 0.6443], ["O", 0.0348, 0.1444, 0.737], ["O", 0.5627, 0.2132, 0.8387], ["O", 0.964, 0.0231, 0.9603], ["O", 0.3006, 0.0103, 0.7138], ["O", 0.3729, 0.5501, 0.6853], ["O", 0.1445, 0.1671, 0.9181], ["O", 0.5028, 0.3812, 0.6811], ["O", 0.8016, 0.8907, 0.7651], ["O", 0.5504, 0.8737, 0.8523], ["O", 0.2813, 0.9461, 0.915], ["Nb", 0.1514, 0.014, 0.9017], ["Nb", 0.1277, 0.1345, 0.6485], ["O", 0.3093, 0.4651, 0.915], ["O", 0.9737, 0.8924, 0.7242], ["O", 0.6512, 0.3236, 0.6248], ["O", 0.6916, 0.2716, 0.9021], ["O", 0.6868, 0.8278, 0.9603], ["Nb", 0.7903, 0.7962, 0.9336], ["O", 0.7976, 0.2712, 0.6732], ["O", 0.8723, 0.2758, 0.7429], ["O", 0.4352, 0.7207, 0.7319]]}, "structure_after_r2scan": {"lattice_angstrom": [[9.567, 5.524, 0.0], [-9.567, 5.524, 0.0], [0.0, 0.0, 47.732]], "sites_fractional": [["Ga", 0.0021, 0.4998, 0.5897], ["Ga", 0.1655, 0.8301, 0.5894], ["Ga", 0.9979, 0.9981, 0.5844], ["Ga", 0.1615, 0.3275, 0.5896], ["Ga", 0.3298, 0.6645, 0.5889], ["Ga", 0.3269, 0.1638, 0.5884], ["Ga", 0.497, 0.499, 0.5891], ["Ga", 0.667, 0.8334, 0.5873], ["Ga", 0.5027, 0.9987, 0.5875], ["Ga", 0.6632, 0.3317, 0.5862], ["Ga", 0.8343, 0.665, 0.5858], ["Ga", 0.8322, 0.1686, 0.5869], ["N", 0.1652, 0.6651, 0.5745], ["N", 0.3332, 0.9988, 0.5759], ["N", 0.1643, 0.1669, 0.5734], ["N", 0.3288, 0.4962, 0.5761], ["N", 0.4981, 0.8289, 0.5749], ["N", 0.4949, 0.3318, 0.5752], ["N", 0.6645, 0.6637, 0.5745], ["N", 0.8306, 0.0012, 0.5736], ["N", 0.6656, 0.167, 0.573], ["N", 0.8342, 0.4974, 0.575], ["N", 0.002, 0.8317, 0.5735], ["N", 0.0012, 0.3345, 0.5747], ["Ga", 0.1663, 0.6664, 0.5339], ["Ga", 0.333, 0.9997, 0.5342], ["Ga", 0.167, 0.1679, 0.5331], ["Ga", 0.3322, 0.4993, 0.5344], ["Ga", 0.4994, 0.8324, 0.5337], ["Ga", 0.4988, 0.3332, 0.5338], ["Ga", 0.6659, 0.666, 0.5335], ["Ga", 0.8326, 0.0005, 0.533], ["Ga", 0.6666, 0.1666, 0.5329], ["Ga", 0.8344, 0.4994, 0.5336], ["Ga", 0.0012, 0.833, 0.533], ["Ga", 0.0009, 0.3341, 0.5339], ["N", 0.0, 0.5, 0.52], ["N", 0.1667, 0.8333, 0.52], ["N", 0.0, 0.0, 0.52], ["N", 0.1667, 0.3333, 0.52], ["N", 0.3333, 0.6667, 0.52], ["N", 0.3333, 0.1667, 0.52], ["N", 0.5, 0.5, 0.52], ["N", 0.6667, 0.8333, 0.52], ["N", 0.5, 0.0, 0.52], ["N", 0.6667, 0.3333, 0.52], ["N", 0.8333, 0.6667, 0.52], ["N", 0.8333, 0.1667, 0.52], ["Ga", 0.0, 0.5, 0.479], ["Ga", 0.1667, 0.8333, 0.479], ["Ga", 0.0, 0.0, 0.479], ["Ga", 0.1667, 0.3333, 0.479], ["Ga", 0.3333, 0.6667, 0.479], ["Ga", 0.3333, 0.1667, 0.479], ["Ga", 0.5, 0.5, 0.479], ["Ga", 0.6667, 0.8333, 0.479], ["Ga", 0.5, 0.0, 0.479], ["Ga", 0.6667, 0.3333, 0.479], ["Ga", 0.8333, 0.6667, 0.479], ["Ga", 0.8333, 0.1667, 0.479], ["N", 0.1667, 0.6667, 0.4656], ["N", 0.3333, 1.0, 0.4656], ["N", 0.1667, 0.1667, 0.4656], ["N", 0.3333, 0.5, 0.4656], ["N", 0.5, 0.8333, 0.4656], ["N", 0.5, 0.3333, 0.4656], ["N", 0.6667, 0.6667, 0.4656], ["N", 0.8333, 1.0, 0.4656], ["N", 0.6667, 0.1667, 0.4656], ["N", 0.8333, 0.5, 0.4656], ["N", 0.0, 0.8333, 0.4656], ["N", 1.0, 0.3333, 0.4656], ["Ga", 0.1667, 0.6667, 0.4246], ["Ga", 0.3333, 1.0, 0.4246], ["Ga", 0.1667, 0.1667, 0.4246], ["Ga", 0.3333, 0.5, 0.4246], ["Ga", 0.5, 0.8333, 0.4246], ["Ga", 0.5, 0.3333, 0.4246], ["Ga", 0.6667, 0.6667, 0.4246], ["Ga", 0.8333, 1.0, 0.4246], ["Ga", 0.6667, 0.1667, 0.4246], ["Ga", 0.8333, 0.5, 0.4246], ["Ga", 0.0, 0.8333, 0.4246], ["Ga", 1.0, 0.3333, 0.4246], ["N", 0.0, 0.5, 0.4112], ["N", 0.1667, 0.8333, 0.4112], ["N", 0.0, 0.0, 0.4112], ["N", 0.1667, 0.3333, 0.4112], ["N", 0.3333, 0.6667, 0.4112], ["N", 0.3333, 0.1667, 0.4112], ["N", 0.5, 0.5, 0.4112], ["N", 0.6667, 0.8333, 0.4112], ["N", 0.5, 0.0, 0.4112], ["N", 0.6667, 0.3333, 0.4112], ["N", 0.8333, 0.6667, 0.4112], ["N", 0.8333, 0.1667, 0.4112], ["Ga", 0.0, 0.5, 0.3702], ["Ga", 0.1667, 0.8333, 0.3702], ["Ga", 0.0, 0.0, 0.3702], ["Ga", 0.1667, 0.3333, 0.3702], ["Ga", 0.3333, 0.6667, 0.3702], ["Ga", 0.3333, 0.1667, 0.3702], ["Ga", 0.5, 0.5, 0.3702], ["Ga", 0.6667, 0.8333, 0.3702], ["Ga", 0.5, 0.0, 0.3702], ["Ga", 0.6667, 0.3333, 0.3702], ["Ga", 0.8333, 0.6667, 0.3702], ["Ga", 0.8333, 0.1667, 0.3702], ["N", 0.1667, 0.6667, 0.3568], ["N", 0.3333, 1.0, 0.3568], ["N", 0.1667, 0.1667, 0.3568], ["N", 0.3333, 0.5, 0.3568], ["N", 0.5, 0.8333, 0.3568], ["N", 0.5, 0.3333, 0.3568], ["N", 0.6667, 0.6667, 0.3568], ["N", 0.8333, 1.0, 0.3568], ["N", 0.6667, 0.1667, 0.3568], ["N", 0.8333, 0.5, 0.3568], ["N", 0.0, 0.8333, 0.3568], ["N", 1.0, 0.3333, 0.3568], ["H", 0.3333, 1.0, 0.3354], ["H", 0.1667, 0.1667, 0.3354], ["H", 0.3333, 0.5, 0.3354], ["H", 0.5, 0.8333, 0.3354], ["H", 0.6667, 0.6667, 0.3354], ["H", 0.6667, 0.1667, 0.3354], ["H", 0.8333, 0.5, 0.3354], ["H", 0.0, 0.8333, 0.3354], ["H", 1.0, 0.3333, 0.3354], ["Ga", 0.0018, 0.5027, 0.0028], ["Ga", 0.1682, 0.8358, 0.0024], ["Ga", 0.9991, 0.002, 0.9988], ["Ga", 0.168, 0.3344, 0.0009], ["Ga", 0.3372, 0.6752, 0.9969], ["Ga", 0.3337, 0.1673, 0.0002], ["Ga", 0.4999, 0.4996, 0.0015], ["Ga", 0.6691, 0.8335, 0.999], ["Ga", 0.503, 0.0015, 0.9977], ["Ga", 0.6689, 0.3319, 0.9961], ["Ga", 0.8359, 0.6685, 0.0012], ["Ga", 0.8352, 0.1692, 0.0021], ["N", 0.1722, 0.6695, 0.0142], ["N", 0.3387, 0.0028, 0.0129], ["N", 0.1656, 0.1657, 0.0137], ["N", 0.3333, 0.5059, 0.0126], ["N", 0.5043, 0.8364, 0.0122], ["N", 0.5041, 0.3331, 0.0129], ["N", 0.6675, 0.6671, 0.0133], ["N", 0.8331, 0.0001, 0.0134], ["N", 0.6666, 0.1674, 0.0128], ["N", 0.8301, 0.4984, 0.0134], ["N", 0.0007, 0.8384, 0.014], ["N", 0.0025, 0.3357, 0.0142], ["Ga", 0.1686, 0.6671, 0.0546], ["Ga", 0.3352, 0.001, 0.054], ["Ga", 0.1661, 0.1658, 0.0543], ["Ga", 0.333, 0.5017, 0.0538], ["Ga", 0.5005, 0.8339, 0.0534], ["Ga", 0.5014, 0.333, 0.0538], ["Ga", 0.6669, 0.6671, 0.0543], ["Ga", 0.8333, 0.9994, 0.0542], ["Ga", 0.6657, 0.1669, 0.0537], ["Ga", 0.8313, 0.4988, 0.0542], ["Ga", 1.0, 0.8347, 0.0546], ["Ga", 0.0006, 0.3335, 0.0549], ["N", 0.0, 0.5, 0.0678], ["N", 0.1667, 0.8333, 0.0678], ["N", 0.0, 0.0, 0.0678], ["N", 0.1667, 0.3333, 0.0678], ["N", 0.3333, 0.6667, 0.0678], ["N", 0.3333, 0.1667, 0.0678], ["N", 0.5, 0.5, 0.0678], ["N", 0.6667, 0.8333, 0.0678], ["N", 0.5, 0.0, 0.0678], ["N", 0.6667, 0.3333, 0.0678], ["N", 0.8333, 0.6667, 0.0678], ["N", 0.8333, 0.1667, 0.0678], ["Ga", 0.0, 0.5, 0.1088], ["Ga", 0.1667, 0.8333, 0.1088], ["Ga", 0.0, 0.0, 0.1088], ["Ga", 0.1667, 0.3333, 0.1088], ["Ga", 0.3333, 0.6667, 0.1088], ["Ga", 0.3333, 0.1667, 0.1088], ["Ga", 0.5, 0.5, 0.1088], ["Ga", 0.6667, 0.8333, 0.1088], ["Ga", 0.5, 0.0, 0.1088], ["Ga", 0.6667, 0.3333, 0.1088], ["Ga", 0.8333, 0.6667, 0.1088], ["Ga", 0.8333, 0.1667, 0.1088], ["N", 0.1667, 0.6667, 0.1222], ["N", 0.3333, 1.0, 0.1222], ["N", 0.1667, 0.1667, 0.1222], ["N", 0.3333, 0.5, 0.1222], ["N", 0.5, 0.8333, 0.1222], ["N", 0.5, 0.3333, 0.1222], ["N", 0.6667, 0.6667, 0.1222], ["N", 0.8333, 1.0, 0.1222], ["N", 0.6667, 0.1667, 0.1222], ["N", 0.8333, 0.5, 0.1222], ["N", 0.0, 0.8333, 0.1222], ["N", 1.0, 0.3333, 0.1222], ["Ga", 0.1667, 0.6667, 0.1632], ["Ga", 0.3333, 1.0, 0.1632], ["Ga", 0.1667, 0.1667, 0.1632], ["Ga", 0.3333, 0.5, 0.1632], ["Ga", 0.5, 0.8333, 0.1632], ["Ga", 0.5, 0.3333, 0.1632], ["Ga", 0.6667, 0.6667, 0.1632], ["Ga", 0.8333, 1.0, 0.1632], ["Ga", 0.6667, 0.1667, 0.1632], ["Ga", 0.8333, 0.5, 0.1632], ["Ga", 0.0, 0.8333, 0.1632], ["Ga", 1.0, 0.3333, 0.1632], ["N", 0.0, 0.5, 0.1766], ["N", 0.1667, 0.8333, 0.1766], ["N", 0.0, 0.0, 0.1766], ["N", 0.1667, 0.3333, 0.1766], ["N", 0.3333, 0.6667, 0.1766], ["N", 0.3333, 0.1667, 0.1766], ["N", 0.5, 0.5, 0.1766], ["N", 0.6667, 0.8333, 0.1766], ["N", 0.5, 0.0, 0.1766], ["N", 0.6667, 0.3333, 0.1766], ["N", 0.8333, 0.6667, 0.1766], ["N", 0.8333, 0.1667, 0.1766], ["Ga", 0.0, 0.5, 0.2176], ["Ga", 0.1667, 0.8333, 0.2176], ["Ga", 0.0, 0.0, 0.2176], ["Ga", 0.1667, 0.3333, 0.2176], ["Ga", 0.3333, 0.6667, 0.2176], ["Ga", 0.3333, 0.1667, 0.2176], ["Ga", 0.5, 0.5, 0.2176], ["Ga", 0.6667, 0.8333, 0.2176], ["Ga", 0.5, 0.0, 0.2176], ["Ga", 0.6667, 0.3333, 0.2176], ["Ga", 0.8333, 0.6667, 0.2176], ["Ga", 0.8333, 0.1667, 0.2176], ["N", 0.1667, 0.6667, 0.2311], ["N", 0.3333, 1.0, 0.2311], ["N", 0.1667, 0.1667, 0.2311], ["N", 0.3333, 0.5, 0.2311], ["N", 0.5, 0.8333, 0.2311], ["N", 0.5, 0.3333, 0.2311], ["N", 0.6667, 0.6667, 0.2311], ["N", 0.8333, 1.0, 0.2311], ["N", 0.6667, 0.1667, 0.2311], ["N", 0.8333, 0.5, 0.2311], ["N", 0.0, 0.8333, 0.2311], ["N", 1.0, 0.3333, 0.2311], ["H", 0.3333, 1.0, 0.2524], ["H", 0.1667, 0.1667, 0.2524], ["H", 0.3333, 0.5, 0.2524], ["H", 0.5, 0.8333, 0.2524], ["H", 0.6667, 0.6667, 0.2524], ["H", 0.6667, 0.1667, 0.2524], ["H", 0.8333, 0.5, 0.2524], ["H", 0.0, 0.8333, 0.2524], ["H", 1.0, 0.3333, 0.2524], ["O", 0.0257, 0.5023, 0.6287], ["Nb", 0.0232, 0.6729, 0.9432], ["O", 0.0715, 0.994, 0.8696], ["O", 0.1257, 0.2877, 0.629], ["O", 0.0522, 0.387, 0.7903], ["Nb", 0.6811, 0.2095, 0.7484], ["O", 0.7346, 0.9393, 0.715], ["O", 0.3222, 0.1804, 0.9623], ["Nb", 0.9957, 0.1755, 0.939], ["O", 0.4232, 0.5606, 0.8553], ["O", 0.5522, 0.2385, 0.7251], ["O", 0.2475, 0.6064, 0.8222], ["Nb", 0.1857, 0.6773, 0.651], ["O", 0.8467, 0.9821, 0.8423], ["Hf", 0.0589, 0.0781, 0.8313], ["O", 0.9576, 0.9053, 0.8055], ["O", 0.1778, 0.4294, 0.7349], ["Hf", 0.7229, 0.9723, 0.8779], ["Nb", 0.3568, 0.335, 0.9401], ["O", 0.0073, 0.1797, 0.6757], ["O", 0.2408, 0.1571, 0.6808], ["O", 0.9701, 0.9345, 0.6706], ["O", 0.9092, 0.4176, 0.8388], ["Nb", 0.2705, 0.6127, 0.7113], ["O", 0.6742, 0.6102, 0.9207], ["O", 0.5535, 0.0142, 0.6245], ["Nb", 0.0064, 0.9652, 0.7667], ["O", 0.8458, 0.1167, 0.9135], ["O", 0.3826, 0.7246, 0.8957], ["O", 0.0656, 0.1516, 0.7867], ["O", 0.6846, 0.2819, 0.7801], ["Nb", 0.8257, 0.804, 0.6451], ["O", 0.1116, 0.5046, 0.6787], ["Nb", 0.7353, 0.3011, 0.8579], ["O", 0.0099, 0.8418, 0.9199], ["O", 0.1699, 0.6721, 0.9208], ["Nb", 0.5102, 0.5235, 0.6664], ["O", 0.691, 0.6819, 0.6726], ["O", 0.6941, 0.6729, 0.8207], ["O", 0.5757, 0.9737, 0.9085], ["Nb", 0.3914, 0.8478, 0.9276], ["O", 0.9877, 0.9833, 0.6227], ["Hf", 0.9856, 0.3314, 0.6558], ["O", 0.1587, 0.5158, 0.8694], ["Nb", 0.3739, 0.0618, 0.8438], ["O", 0.4885, 0.5031, 0.6279], ["O", 0.6997, 0.458, 0.8695], ["O", 0.1317, 0.9074, 0.7624], ["Nb", 0.1224, 0.8282, 0.7185], ["O", 0.7915, 0.87, 0.9017], ["O", 0.6764, 0.3057, 0.9577], ["O", 0.1557, 0.3088, 0.9624], ["O", 0.3167, 0.7483, 0.6818], ["O", 0.0998, 0.278, 0.8386], ["O", 0.8633, 0.6923, 0.9628], ["Hf", 0.6112, 0.8543, 0.7503], ["O", 0.8508, 0.6802, 0.6245], ["O", 0.2422, 0.0821, 0.8229], ["Nb", 0.0884, 0.4356, 0.8303], ["O", 0.3438, 0.8878, 0.8457], ["O", 0.497, 0.1119, 0.6709], ["O", 0.0395, 0.3651, 0.9209], ["O", 0.4712, 0.4753, 0.9637], ["O", 0.7043, 0.8388, 0.6254], ["Nb", 0.1935, 0.518, 0.9074], ["Nb", 0.6864, 0.4506, 0.9076], ["O", 0.7715, 0.1583, 0.8616], ["O", 0.4861, 0.3309, 0.9159], ["O", 0.579, 0.818, 0.7913], ["O", 0.3615, 0.7235, 0.9586], ["O", 0.1649, 0.6849, 0.7301], ["O", 0.5208, 0.0061, 0.9582], ["O", 0.8483, 0.1809, 0.9633], ["Nb", 0.4175, 0.1722, 0.6959], ["O", 0.3359, 0.1027, 0.8787], ["Hf", 0.9252, 0.0145, 0.7049], ["O", 0.3124, 0.6639, 0.6276], ["Hf", 0.6901, 0.156, 0.9355], ["O", 0.876, 0.5471, 0.9167], ["O", 0.5863, 0.0185, 0.7536], ["Nb", 0.0505, 0.2907, 0.7583], ["O", 0.1537, 0.8231, 0.9648], ["O", 0.0798, 0.7572, 0.6837], ["O", 0.9991, 0.5276, 0.9652], ["O", 0.2735, 0.15, 0.6256], ["Nb", 0.3869, 0.6929, 0.854], ["Nb", 0.7378, 0.8377, 0.8116], ["O", 0.8329, 0.2014, 0.625], ["O", 0.1658, 0.8038, 0.6276], ["Nb", 0.6587, 0.1799, 0.6447], ["O", 0.0419, 0.124, 0.7374], ["O", 0.5696, 0.202, 0.8377], ["O", 0.9663, 0.0114, 0.9596], ["O", 0.2913, 0.995, 0.7134], ["O", 0.3752, 0.5364, 0.6851], ["O", 0.1532, 0.1581, 0.918], ["O", 0.5053, 0.3677, 0.6816], ["O", 0.7971, 0.8702, 0.7668], ["O", 0.579, 0.8426, 0.8503], ["O", 0.2963, 0.9393, 0.9177], ["Nb", 0.1614, 0.0038, 0.9024], ["Nb", 0.127, 0.126, 0.6488], ["O", 0.3167, 0.4572, 0.9157], ["O", 0.9675, 0.8705, 0.7244], ["O", 0.6511, 0.3178, 0.6251], ["O", 0.7002, 0.2732, 0.9001], ["O", 0.6884, 0.8179, 0.9605], ["Nb", 0.7969, 0.7877, 0.935], ["O", 0.7969, 0.2633, 0.6735], ["O", 0.8767, 0.2514, 0.7436], ["O", 0.4349, 0.7028, 0.7321]]}, "definitions": "The barrier for holes is the channel's valence edge less the insulator's, and that for electrons is the insulator's conduction edge less the channel's. By our own rule, the glass's valence edge passes over one filled level for every 20 anions, which in oxides usually puts it 0.2 to 0.7 eV under the highest, and with nitrogen can put it further. Its conduction edge passes over up to as many empty levels that are spread over fewer than ten atoms.", "run_times": ["r²SCAN and HSE06 on the channel's crystal (4 atoms): 11 s on 16 vCPUs (Intel Xeon).", "melt, quench and vibrations of the glass with PET-MAD, 6 runs (102 atoms): 2,470 to 2,648 s each on 4 vCPUs (AMD EPYC).", "r²SCAN relaxation of the glass in the DFT code, 6 runs (102 atoms): 309 to 752 s each on 16 vCPUs (AMD EPYC, Intel Xeon).", "levels of the glass in the DFT code, once with HSE06 and twice with dielectric-dependent PBE0, 6 runs (102 atoms): 361 to 757 s each on 16 vCPUs (AMD EPYC, Intel Xeon).", "melt and quench of the insulator on the channel with PET-MAD, 10 runs (279 atoms): 1,127 to 3,699 s each on 16 vCPUs (AMD EPYC).", "r²SCAN relaxation of the stack in the DFT code, 10 runs (369 atoms): 445 to 781 s each on 16 vCPUs (AMD EPYC, Intel Xeon)."]}